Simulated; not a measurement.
{"material": "Pnma Pd₃B(110) on P-3m1 Ni₂In₃(01-11)", "family": "joints between two conductors", "design": {"substrate": "Ni2In3", "film": "Pd3B", "fit": 1}, "method": "One abrupt interface between two stoichiometric slabs in vacuum, at 0 K, with the film strained to the substrate. Indices are on the axes of each space group's standard setting. Each crystal was relaxed beforehand in r²SCAN+rVV10 in VASP. The learned potential PET-MAD ranked its faces and endings, and with D3 chose the arrangement, and but for magnetic metals and some other magnets set the film's thinning and inner displacements and each slab's far face, which DFT holds as they are. r²SCAN+rVV10 in our DFT code (PAW, 480 eV, dipole correction) relaxed up to 6 Å on each side of the interface, and the same atoms of each slab alone, for up to three pairs of endings. The values are those of the pair with the highest work of separation less the cost of its two cuts, which is the potential's less what the bare slabs gain in DFT.", "check_against_measurements": {"summary": "The works were compared with published values for 30 pairs. The 6 pairs of solid elements, whose values rest on estimated surface energies, were 0.27 J/m² off (root mean square), but the 24 of a metal on a carbide, nitride or boride, mostly measured as liquid drops and then raised by 28% (the median by which the solid metals' calculated surface energies exceed their liquids' measured surface tensions), were 1.3 J/m² too high on average, and their differences hardly beat predicting none (1.15 against 1.26 J/m²). The work functions of 41 faces, nearly all of elements, were 0.31 eV off, and 0.11 eV too low on average. Works between other compounds, and the distance, are unchecked. About a fifth of the library was added after this comparison: most of its magnets, ordered alloys and semimetals, every crystal of over 24 atoms, and those with Pr, Nd or a noble gas.", "properties": {"work of separation": {"bar": "missed, with an error in a change of 1.18 J/m², against a bar of 0.45 and 1.44 for predicting no change", "least_change_taken_as_resolved": "1.45 J/m²"}, "contact potential": {"bar": "missed, with an error in a change of 0.41 eV, against a bar of 0.30 and 0.82 for predicting no change", "least_change_taken_as_resolved": "0.45 eV"}}}, "warnings": ["Nothing tests how far the two crystals would react in time, or whether this interface could be grown. Other faces, endings or oxygen contents can give very different values."], "caution": "Some of these results are doubtful; see the notes after them.", "substrate": {"formula": "Ni2In3", "space_group": "P-3m1", "lattice_lengths_A": [4.377, 4.377, 5.264], "face": "(01-11)", "cells_in_the_ending": 1, "outer_planes_before_relaxing": "In, Ni at 0.4 Å, In at 1.0 Å, Ni at 1.6 Å", "on_the_relaxed_bare_face": "each element's outermost atom lies at a depth of 0.0 Å for In and 0.4 Å for Ni", "bare_work_function_eV": 4.29}, "film": {"formula": "Pd3B", "space_group": "Pnma", "lattice_lengths_A": [5.474, 7.608, 4.852], "face": "(110)", "cells_in_the_ending": 1, "outer_planes_before_relaxing": "Pd, PdB at 1.0 Å, Pd₃ at 1.5 Å, Pd at 1.8 Å", "on_the_relaxed_bare_face": "each element's outermost atom lies at a depth of 0.0 Å for Pd and 1.2 Å for B", "note": "The lattice lengths are the unstrained crystal's, and the bare levels the strained film's.", "bare_work_function_eV": 4.74}, "fit": "2 cells of Pd₃B(110) on 3 of Ni₂In₃(01-11), with [001] along [10-1-1], in 85.2 Å² and 156 atoms; the film is strained by −1.4% and −5.0% in the plane and +4.2% along its normal", "values": {"work_of_separation_J_per_m2": 2.84, "shortest_distance_across_A": 1.93, "contact_potential_eV": 0.45}, "standard_errors": {"work_of_separation_J_per_m2": 0.08, "contact_potential_eV": 0.13, "shortest_distance_across_A": 0.01}, "definitions": {"work_of_separation_J_per_m2": "The energy to part the interface into two relaxed slabs, with the film still strained.", "shortest_distance_across_A": "The shortest distance between an atom of the substrate and one of the film.", "contact_potential_eV": "The film's work function less the substrate's, on the bare faces that join.", "standard_errors": "Rough allowances for tied endings, a field in a slab, charge in r²SCAN's bands or a semimetal's gap on the k-mesh. They aren't statistical, and leave out the method's own error."}, "search": ["the learned potential PET-MAD, with D3's dispersion, relaxed 48 placings of 3 pairs of endings, and has a work of separation of 2.98 J/m² for this one", "Ni₂In₃ ends, before relaxing and in one cell of its face, in In, Ni at 0.4 Å, In at 1.0 Å, Ni at 1.6 Å", "Pd₃B ends, before relaxing and in one cell of its face, in Pd, PdB at 1.0 Å, Pd₃ at 1.5 Å, Pd at 1.8 Å"], "other_endings": ["in the same DFT with Pd₃B ending in PdB, Pd₃ at 0.6 Å, Pd at 0.8 Å, PdB at 1.2 Å, which ranks 0.02 J/m² behind: contact potential +0.71 eV and work of separation 2.67 J/m², with a bare work function of 5.00 eV for Pd₃B and B–Ni nearest across (its joined cell's furthest atom, of In, moved 1.13 Å)", "in the same DFT with Pd₃B ending in B, Pd₃ at 0.4 Å, Pd at 0.7 Å, PdB at 1.1 Å, which ranks 0.16 J/m² behind: contact potential +0.79 eV and work of separation 2.68 J/m², with a bare work function of 5.08 eV for Pd₃B and B–Ni nearest across (its joined cell's furthest atom, of In, moved 0.94 Å)", "another pair of endings ties with the first, in this ranking or in the potential's alone, so its values could have come first"], "bonding": "shortest distance across 1.93 Å (B–Ni, the film's atom first); contacts within 1.17 times their covalent radii and 0.7 Å of both atoms' shortest: B–Ni 2.3 per nm² at 1.93–2.01 Å, Pd–Ni 9.4 per nm² at 2.55–2.98 Å, Pd–In 24.7 per nm² at 2.58–3.28 Å", "structure": {"cell_A": [[6.566, 6.487, 0.0], [-6.566, 6.487, 0.0], [0.0, 0.0, 38.4]], "symbols": "In Ni In Ni In In Ni In Ni In In Ni In Ni In In Ni In Ni In In Ni In Ni In In Ni In Ni In In Ni In Ni In In Ni In Ni In In Ni In Ni In In Ni In Ni In In Ni In Ni In In Ni In Ni In B Pd Pd Pd Pd B Pd Pd B Pd Pd Pd Pd B Pd Pd B Pd Pd Pd Pd B Pd Pd B Pd Pd Pd Pd B Pd Pd B Pd Pd Pd Pd B Pd Pd B Pd Pd Pd Pd B Pd Pd B Pd Pd Pd Pd B Pd Pd B Pd Pd Pd Pd B Pd Pd B Pd Pd Pd Pd B Pd Pd B Pd Pd Pd Pd B Pd Pd B Pd Pd Pd Pd B Pd Pd B Pd Pd Pd Pd B Pd Pd", "substrate_atoms": 60, "positions_from_the_learned_potential_A": [[2.19, 9.45, 6.81], [0.0, 7.95, 7.29], [2.19, 6.51, 7.44], [-4.37, 5.31, 8.24], [0.0, 10.18, 8.63], [-0.0, 7.39, 9.8], [0.0, 12.28, 10.16], [-4.38, 4.42, 10.72], [0.0, 9.56, 11.34], [2.19, 7.93, 11.68], [-0.04, 11.67, 12.85], [2.19, 10.06, 13.19], [0.01, 8.67, 13.84], [2.19, 7.29, 14.43], [-4.45, 5.74, 14.79], [2.4, 9.54, 15.72], [-0.07, 7.77, 16.37], [-2.26, 6.42, 17.01], [2.72, 9.4, 18.21], [0.12, 10.21, 17.3], [-2.19, 9.45, 6.81], [-4.37, 7.95, 7.29], [-2.19, 6.51, 7.44], [4.38, 5.31, 8.24], [2.19, 3.69, 8.63], [-4.38, 7.39, 9.8], [2.19, 5.79, 10.16], [4.38, 4.42, 10.72], [2.19, 3.08, 11.34], [-2.19, 7.93, 11.68], [2.2, 5.19, 12.85], [-2.18, 10.04, 13.19], [-4.37, 8.6, 13.72], [-2.19, 7.26, 14.41], [4.34, 5.7, 14.85], [-2.3, 9.46, 15.74], [-4.38, 7.82, 16.25], [-0.23, 0.31, 17.15], [4.35, 5.03, 17.49], [2.11, 3.49, 17.77], [0.0, 2.96, 6.81], [4.38, 7.95, 7.29], [0.0, 0.02, 7.44], [0.0, 5.31, 8.24], [-2.19, 3.69, 8.63], [4.38, 7.39, 9.8], [-2.19, 5.79, 10.16], [0.0, 4.42, 10.72], [-2.19, 3.08, 11.34], [0.0, 1.44, 11.68], [-2.18, 5.18, 12.86], [0.01, 3.58, 13.17], [4.41, 8.62, 13.72], [-0.02, 0.79, 14.41], [0.02, 5.75, 14.82], [0.16, 3.04, 15.67], [4.27, 7.86, 16.2], [2.2, 6.68, 17.3], [0.01, 5.26, 17.75], [-1.39, 3.06, 17.94], [-0.59, 12.0, 31.59], [2.81, 9.47, 31.55], [2.27, 6.71, 31.43], [4.88, 7.29, 31.5], [4.24, 4.54, 31.42], [0.63, 7.78, 30.88], [0.18, 9.96, 30.92], [-0.04, 12.42, 29.73], [-0.57, 1.55, 29.83], [-4.21, 4.7, 29.34], [1.72, 8.44, 29.17], [-2.26, 2.59, 29.16], [3.8, 6.39, 29.02], [0.61, 10.17, 28.79], [-1.41, 10.54, 28.46], [-0.7, 1.05, 27.56], [3.83, 7.96, 27.38], [0.66, 11.65, 27.01], [0.16, 9.0, 26.86], [2.73, 9.69, 26.87], [2.14, 6.94, 26.72], [-1.58, 10.07, 26.33], [4.53, 5.63, 26.21], [4.31, 8.17, 25.23], [-2.71, 3.73, 25.11], [0.13, 0.38, 24.71], [-0.47, 10.61, 24.56], [-4.45, 4.81, 24.57], [1.62, 8.63, 24.42], [4.99, 5.85, 24.09], [2.96, 6.25, 23.9], [-2.92, 3.26, 22.97], [1.61, 10.19, 22.76], [5.04, 7.34, 22.43], [4.56, 4.7, 22.29], [0.54, 11.91, 22.21], [-0.07, 9.12, 22.08], [2.93, 5.71, 21.53], [2.35, 7.76, 21.68], [1.96, 10.3, 20.53], [-4.93, 5.88, 20.29], [-2.12, 2.56, 20.37], [3.92, 6.48, 19.64], [-0.04, 0.58, 19.88], [-0.62, 10.9, 19.75], [2.57, 8.13, 19.66], [0.58, 8.27, 19.07], [-4.74, 5.56, 18.06], [-3.87, 8.76, 31.59], [-0.48, 6.22, 31.55], [-1.02, 3.46, 31.43], [1.6, 4.04, 31.5], [0.96, 1.3, 31.42], [-2.65, 4.54, 30.88], [-3.11, 6.72, 30.92], [-3.32, 9.17, 29.73], [2.71, 4.79, 29.83], [-0.93, 7.95, 29.34], [-1.56, 5.19, 29.17], [1.03, 5.83, 29.16], [0.52, 3.15, 29.02], [-2.68, 6.93, 28.79], [-4.69, 7.3, 28.46], [2.58, 4.29, 27.56], [0.55, 4.72, 27.38], [-2.63, 8.41, 27.01], [-3.12, 5.76, 26.86], [-0.55, 6.45, 26.87], [-1.15, 3.7, 26.72], [-4.86, 6.82, 26.33], [1.25, 2.39, 26.21], [1.03, 4.92, 25.23], [0.57, 6.97, 25.11], [3.41, 3.62, 24.71], [-3.75, 7.37, 24.56], [-1.16, 8.05, 24.57], [-1.67, 5.39, 24.43], [1.72, 2.59, 24.04], [-0.33, 3.01, 23.91], [0.38, 6.53, 22.97], [-1.69, 6.88, 22.76], [1.73, 4.18, 22.45], [1.23, 1.5, 22.22], [-2.76, 8.63, 22.26], [-3.39, 5.87, 22.03], [-0.49, 2.56, 21.8], [-0.94, 4.63, 21.71], [-1.24, 7.1, 20.6], [-1.59, 9.21, 20.49], [1.32, 5.9, 20.04], [0.55, 3.22, 19.94], [3.24, 3.88, 20.11], [-3.92, 7.62, 19.77], [-0.5, 5.07, 19.69], [-2.49, 5.11, 19.33], [-2.0, 8.78, 18.31]], "relaxed_positions_A": [[2.19, 9.45, 6.81], [0.0, 7.95, 7.29], [2.19, 6.51, 7.44], [-4.37, 5.31, 8.24], [0.0, 10.18, 8.63], [-0.0, 7.39, 9.8], [0.0, 12.28, 10.16], [-4.38, 4.42, 10.72], [0.0, 9.56, 11.34], [2.19, 7.93, 11.68], [-0.04, 11.68, 12.86], [2.18, 10.07, 13.18], [0.0, 8.67, 13.84], [2.19, 7.29, 14.42], [-4.45, 5.73, 14.86], [2.33, 9.5, 15.73], [-0.07, 7.79, 16.4], [-2.29, 6.43, 17.02], [2.7, 9.45, 18.2], [0.07, 10.24, 17.29], [-2.19, 9.45, 6.81], [-4.37, 7.95, 7.29], [-2.19, 6.51, 7.44], [4.38, 5.31, 8.24], [2.19, 3.69, 8.63], [-4.38, 7.39, 9.8], [2.19, 5.79, 10.16], [4.38, 4.42, 10.72], [2.19, 3.08, 11.34], [-2.19, 7.93, 11.68], [2.2, 5.2, 12.86], [-2.2, 10.05, 13.18], [-4.36, 8.58, 13.72], [-2.19, 7.26, 14.44], [4.34, 5.71, 14.87], [-2.3, 9.47, 15.75], [-4.38, 7.85, 16.27], [-0.22, 0.35, 17.16], [4.35, 5.09, 17.51], [2.14, 3.57, 17.76], [0.0, 2.96, 6.81], [4.38, 7.95, 7.29], [0.0, 0.02, 7.44], [0.0, 5.31, 8.24], [-2.19, 3.69, 8.63], [4.38, 7.39, 9.8], [-2.19, 5.79, 10.16], [0.0, 4.42, 10.72], [-2.19, 3.08, 11.34], [0.0, 1.44, 11.68], [-2.19, 5.2, 12.87], [0.02, 3.58, 13.16], [4.4, 8.64, 13.74], [-0.02, 0.8, 14.43], [0.02, 5.76, 14.85], [0.18, 3.05, 15.67], [4.28, 7.9, 16.19], [2.23, 6.71, 17.29], [0.02, 5.32, 17.71], [-1.43, 3.16, 17.88], [-0.58, 12.0, 31.61], [2.82, 9.47, 31.57], [2.28, 6.71, 31.45], [4.89, 7.29, 31.52], [4.25, 4.54, 31.44], [0.64, 7.78, 30.9], [0.19, 9.96, 30.95], [-0.03, 12.42, 29.75], [-0.56, 1.55, 29.86], [-4.2, 4.71, 29.36], [1.73, 8.44, 29.19], [-2.25, 2.59, 29.18], [3.81, 6.39, 29.04], [0.62, 10.17, 28.81], [-1.4, 10.54, 28.48], [-0.69, 1.05, 27.58], [3.84, 7.96, 27.4], [0.67, 11.65, 27.03], [0.17, 9.0, 26.88], [2.74, 9.69, 26.89], [2.15, 6.94, 26.74], [-1.57, 10.07, 26.36], [4.54, 5.63, 26.23], [4.32, 8.17, 25.25], [-2.7, 3.73, 25.13], [0.14, 0.38, 24.73], [-0.45, 10.61, 24.58], [-4.43, 4.81, 24.59], [1.64, 8.63, 24.43], [5.0, 5.87, 24.1], [2.96, 6.26, 23.9], [-2.9, 3.27, 22.97], [1.62, 10.19, 22.79], [5.02, 7.35, 22.44], [4.56, 4.71, 22.32], [0.54, 11.9, 22.23], [-0.07, 9.14, 22.11], [2.91, 5.75, 21.61], [2.34, 7.8, 21.67], [1.99, 10.32, 20.56], [-4.94, 5.9, 20.33], [-2.11, 2.58, 20.34], [3.9, 6.48, 19.7], [-0.05, 0.57, 19.89], [-0.61, 10.89, 19.79], [2.6, 8.16, 19.63], [0.6, 8.3, 19.09], [-4.77, 5.55, 18.11], [-3.86, 8.76, 31.61], [-0.46, 6.22, 31.57], [-1.0, 3.46, 31.45], [1.61, 4.05, 31.52], [0.97, 1.3, 31.44], [-2.64, 4.54, 30.9], [-3.09, 6.72, 30.95], [-3.31, 9.18, 29.75], [2.72, 4.79, 29.86], [-0.92, 7.95, 29.36], [-1.55, 5.19, 29.19], [1.04, 5.83, 29.18], [0.53, 3.15, 29.04], [-2.66, 6.93, 28.81], [-4.68, 7.3, 28.48], [2.59, 4.29, 27.58], [0.56, 4.72, 27.4], [-2.61, 8.41, 27.03], [-3.11, 5.76, 26.88], [-0.54, 6.45, 26.89], [-1.13, 3.7, 26.74], [-4.85, 6.82, 26.36], [1.26, 2.39, 26.23], [1.04, 4.92, 25.25], [0.59, 6.98, 25.13], [3.42, 3.62, 24.73], [-3.74, 7.37, 24.58], [-1.15, 8.05, 24.59], [-1.65, 5.39, 24.44], [1.73, 2.6, 24.06], [-0.32, 3.02, 23.92], [0.39, 6.53, 22.98], [-1.69, 6.89, 22.8], [1.73, 4.18, 22.45], [1.22, 1.5, 22.25], [-2.77, 8.63, 22.28], [-3.38, 5.88, 22.08], [-0.5, 2.57, 21.79], [-0.93, 4.64, 21.69], [-1.22, 7.12, 20.63], [-1.61, 9.2, 20.49], [1.3, 5.9, 20.06], [0.57, 3.21, 19.92], [3.25, 3.88, 20.13], [-3.93, 7.63, 19.81], [-0.49, 5.05, 19.64], [-2.48, 5.16, 19.36], [-1.98, 8.77, 18.33]], "largest_force_eV_per_A": 0.018}, "notes_on_the_results": {"warnings": ["The joined cell has rearranged, moving an atom of Ni in Ni₂In₃ by 2.4 Å, and another search could end elsewhere."]}, "run_times": ["structure search with the learned potential PET-MAD and D3 (156 atoms): 450 s on 16 vCPUs (AMD EPYC).", "r²SCAN+rVV10 relaxation of a slab in our DFT code, 7 runs (60 to 156 atoms): 57 to 796 s each on 16 vCPUs (AMD EPYC, Intel Xeon).", "r²SCAN+rVV10 single point of a slab in our DFT code, 7 runs (60 to 156 atoms): 58 to 1,200 s each on 16 vCPUs (Intel Xeon)."]}